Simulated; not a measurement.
{"material": "amorphous P₀.₉Ga₀.₁O₂.₄ on Ge", "family": "amorphous insulators on silicon, germanium and other cubic channels", "design": {"channel": "Ge", "host": "P", "guest": "Ga", "share": 0.1, "nitrogen": 0}, "what": "one cell of amorphous P₀.₉Ga₀.₁O₂.₄", "formula": "Ga3O77P29", "method": "Quenched from the melt with the learned potential PET-MAD, which also gave the vibrations, and relaxed with its cell in r²SCAN (our DFT code). The gap with vibrations is from one snapshot, so its difference from the gap at rest is noisy. A gap is at Γ. It passes over one filled level for every 20 anions, and up to as many empty ones that are spread over fewer than ten atoms. The optical permittivity is from r²SCAN in VASP.", "check_against_measurements": {"summary": "This method failed its check, against internal photoemission from one group on 12 channels and photoemission from seven groups on silicon. Between channels, a change in the insulator's conduction edge over the channel's valence edge was 0.68 eV off (root mean square), where 0.5 was allowed and predicting no change gives 0.70. A change of insulator was 0.69 eV off for electrons, against 0.64, and 0.87 for holes, against 0.92. Without silica, both were about twice as far off as predicting no change. Against internal photoemission, the conduction edges of insulators other than silica lay 0.5 eV too low on silicon, on average, and 0.5 eV too high on germanium. Barriers for holes were 0.7 eV too high on average, and Al₂O₃'s and HfO₂'s on silicon 0.9 to 2.3 eV too high. Nine of the alloy channels weren't compared, SiGe among them. The channel's gap, which the barrier for electrons subtracts, is unchecked, as are the density, the permittivity and the bonds.", "properties": {}}, "caveats": ["By our own rule, a cell is partly crystallised if its cations' strongest Bragg peak is over half a perfect crystal's. Glassy ones have 0.15 to 0.4 of it, and some lie between.", "The hybrid's gaps of these glasses can miss those of real films by about 2 eV either way. Silica's is 9.9 eV against a measured 8.9 (Afanas'ev and Stesmans, 2000)."], "quench_ps": 15.0, "partly_crystallised": false, "density_g_cm3": 2.285, "optical_permittivity_zz": 2.159, "gap_ev": {"r2scan": 4.925, "hse06": 6.114, "dielectric_dependent_pbe0": 9.213, "dielectric_dependent_pbe0_with_vibrations": 8.804}, "cations": {"Ga": {"anions_around": 5.333, "median_bond_angstrom": 1.92}, "P": {"anions_around": 4.0, "median_bond_angstrom": 1.578}}, "largest_force_left_ev_angstrom": 0.08, "structure_from_learned_potential": {"lattice_angstrom": [[12.119, 0.0, 0.0], [0.0, 12.119, 0.0], [0.0, 0.0, 12.119]], "sites_fractional": [["Ga", 0.4936, 0.4524, 0.0011], ["O", 0.7751, 0.7832, 0.1665], ["O", 0.6996, 0.0755, 0.3186], ["O", 0.9348, 0.6884, 0.0587], ["P", 0.8168, 0.3451, 0.4843], ["O", 0.0716, 0.2502, 0.7214], ["O", 0.2422, 0.2683, 0.0556], ["P", 0.6191, 0.1233, 0.0104], ["O", 0.152, 0.6541, 0.7218], ["O", 0.3234, 0.2782, 0.4342], ["O", 0.2394, 0.2147, 0.6035], ["O", 0.2376, 0.9033, 0.8592], ["O", 0.0274, 0.1853, 0.4148], ["P", 0.4618, 0.6516, 0.1523], ["O", 0.3375, 0.6451, 0.6108], ["P", 0.8012, 0.6988, 0.7866], ["O", 0.2084, 0.9308, 0.0864], ["O", 0.3592, 0.8912, 0.6879], ["O", 0.2725, 0.2915, 0.7817], ["O", 0.0343, 0.8753, 0.2056], ["O", 0.0554, 0.7998, 0.5764], ["O", 0.8484, 0.2461, 0.8025], ["O", 0.8001, 0.3927, 0.9389], ["O", 0.1336, 0.797, 0.3832], ["P", 0.4354, 0.9839, 0.9643], ["O", 0.7919, 0.2435, 0.4019], ["P", 0.1431, 0.9883, 0.8278], ["O", 0.732, 0.0701, 0.0567], ["O", 0.7998, 0.2127, 0.1938], ["O", 0.0649, 0.9991, 0.3595], ["O", 0.3545, 0.4392, 0.0783], ["O", 0.2052, 0.0885, 0.7621], ["P", 0.6666, 0.7404, 0.0978], ["P", 0.8364, 0.1332, 0.0991], ["O", 0.5725, 0.3622, 0.0991], ["Ga", 0.0605, 0.9817, 0.0794], ["P", 0.0905, 0.0798, 0.4576], ["O", 0.6339, 0.8028, 0.0017], ["O", 0.637, 0.2111, 0.9311], ["O", 0.6646, 0.2087, 0.6973], ["O", 0.8343, 0.2886, 0.6028], ["P", 0.7242, 0.191, 0.3036], ["O", 0.019, 0.6235, 0.4587], ["O", 0.3259, 0.7182, 0.8119], ["P", 0.0461, 0.8737, 0.3267], ["P", 0.2519, 0.3388, 0.3465], ["O", 0.4138, 0.9406, 0.0849], ["O", 0.6302, 0.2762, 0.2783], ["O", 0.3697, 0.0768, 0.9262], ["P", 0.3991, 0.5504, 0.3628], ["P", 0.8926, 0.3025, 0.9128], ["O", 0.2162, 0.4248, 0.9277], ["P", 0.2184, 0.1832, 0.147], ["O", 0.0656, 0.9226, 0.7567], ["O", 0.8812, 0.606, 0.2425], ["P", 0.9481, 0.7732, 0.9595], ["O", 0.3657, 0.7224, 0.1437], ["O", 0.3245, 0.6429, 0.3794], ["O", 0.4115, 0.1102, 0.5269], ["O", 0.4639, 0.5597, 0.2453], ["P", 0.8413, 0.6678, 0.1491], ["P", 0.0205, 0.3088, 0.3701], ["O", 0.504, 0.5949, 0.0465], ["O", 0.6198, 0.484, 0.8987], ["O", 0.741, 0.4363, 0.4805], ["O", 0.8339, 0.7668, 0.8967], ["O", 0.8066, 0.5704, 0.8405], ["P", 0.7591, 0.2794, 0.7104], ["P", 0.3023, 0.4076, 0.834], ["O", 0.9492, 0.8238, 0.397], ["O", 0.062, 0.0474, 0.5685], ["O", 0.2168, 0.2505, 0.2598], ["O", 0.2179, 0.1028, 0.4352], ["O", 0.9588, 0.8877, 0.0028], ["P", 0.2368, 0.4061, 0.0588], ["O", 0.9437, 0.3663, 0.4579], ["P", 0.5372, 0.2754, 0.1817], ["Ga", 0.0452, 0.7648, 0.7268], ["O", 0.4649, 0.4831, 0.4376], ["P", 0.0387, 0.7408, 0.4682], ["O", 0.1456, 0.4452, 0.125], ["P", 0.7323, 0.4689, 0.8569], ["O", 0.9018, 0.706, 0.7128], ["O", 0.0041, 0.343, 0.9157], ["O", 0.0964, 0.0405, 0.9295], ["O", 0.4192, 0.3986, 0.873], ["P", 0.3427, 0.8483, 0.7979], ["O", 0.9874, 0.3167, 0.2561], ["O", 0.8703, 0.2113, 0.0034], ["P", 0.3099, 0.1664, 0.505], ["O", 0.9214, 0.0537, 0.1305], ["O", 0.7354, 0.6243, 0.0792], ["O", 0.2985, 0.4438, 0.3091], ["O", 0.429, 0.2743, 0.2321], ["O", 0.0394, 0.7333, 0.8867], ["O", 0.1102, 0.1268, 0.1395], ["O", 0.3136, 0.1005, 0.1521], ["P", 0.275, 0.6376, 0.7115], ["O", 0.7371, 0.4063, 0.7422], ["O", 0.5637, 0.0136, 0.9717], ["P", 0.1841, 0.2111, 0.7214], ["O", 0.3138, 0.9303, 0.274], ["O", 0.2866, 0.5052, 0.7553], ["O", 0.434, 0.8757, 0.8902], ["O", 0.5586, 0.1566, 0.1211], ["O", 0.1367, 0.3589, 0.406], ["O", 0.5767, 0.718, 0.1874], ["P", 0.3051, 0.9614, 0.1591], ["O", 0.6913, 0.7213, 0.7471]]}, "structure_after_r2scan": {"lattice_angstrom": [[12.41, -0.315, 0.085], [-0.315, 11.433, -0.458], [0.085, -0.458, 12.008]], "sites_fractional": [["Ga", 0.4793, 0.4818, 0.0024], ["O", 0.8446, 0.7064, 0.21], ["O", 0.7185, 0.1136, 0.279], ["O", 0.9558, 0.6344, 0.0385], ["P", 0.822, 0.4186, 0.4433], ["O", 0.0561, 0.2216, 0.7958], ["O", 0.2479, 0.2783, 0.0866], ["P", 0.621, 0.1002, 0.9798], ["O", 0.1443, 0.6437, 0.668], ["O", 0.3077, 0.2857, 0.4798], ["O", 0.2012, 0.235, 0.6419], ["O", 0.2365, 0.8782, 0.8488], ["O", 0.0144, 0.2428, 0.4921], ["P", 0.5164, 0.6489, 0.2082], ["O", 0.3127, 0.5277, 0.6192], ["P", 0.7936, 0.7022, 0.781], ["O", 0.1975, 0.9078, 0.1058], ["O", 0.3606, 0.8584, 0.6755], ["O", 0.2536, 0.2853, 0.8328], ["O", 0.9871, 0.9261, 0.2125], ["O", 0.0385, 0.7982, 0.5628], ["O", 0.8374, 0.2834, 0.7432], ["O", 0.7485, 0.3915, 0.9031], ["O", 0.1032, 0.8612, 0.3747], ["P", 0.4352, 0.9556, 0.9623], ["O", 0.7991, 0.3116, 0.353], ["P", 0.1482, 0.9692, 0.8331], ["O", 0.739, 0.0706, 0.0192], ["O", 0.8191, 0.2425, 0.1434], ["O", 0.9992, 0.0518, 0.3858], ["O", 0.356, 0.4702, 0.1015], ["O", 0.2058, 0.0728, 0.7662], ["P", 0.7299, 0.7277, 0.1507], ["P", 0.8436, 0.1507, 0.0436], ["O", 0.5544, 0.3598, 0.0501], ["Ga", 0.0625, 0.9805, 0.0821], ["P", 0.0477, 0.1121, 0.498], ["O", 0.723, 0.8352, 0.0962], ["O", 0.6241, 0.1684, 0.8833], ["O", 0.6977, 0.1801, 0.6057], ["O", 0.8055, 0.3684, 0.5631], ["P", 0.7413, 0.2338, 0.2546], ["O", 0.0255, 0.6443, 0.3907], ["O", 0.3072, 0.682, 0.791], ["P", 0.0018, 0.9211, 0.3329], ["P", 0.2643, 0.3532, 0.3824], ["O", 0.3993, 0.9142, 0.0794], ["O", 0.6498, 0.313, 0.2211], ["O", 0.3847, 0.057, 0.9246], ["P", 0.49, 0.5082, 0.3977], ["P", 0.8614, 0.3354, 0.8677], ["O", 0.1941, 0.4367, 0.9805], ["P", 0.2273, 0.1838, 0.1707], ["O", 0.061, 0.9043, 0.765], ["O", 0.8911, 0.4826, 0.17], ["P", 0.9637, 0.7309, 0.9497], ["O", 0.4363, 0.731, 0.2443], ["O", 0.4753, 0.6179, 0.4632], ["O", 0.3545, 0.0997, 0.5703], ["O", 0.5166, 0.5282, 0.267], ["P", 0.8681, 0.5927, 0.1269], ["P", 0.03, 0.3322, 0.3946], ["O", 0.5296, 0.615, 0.0818], ["O", 0.5834, 0.5043, 0.8769], ["O", 0.772, 0.527, 0.4297], ["O", 0.8456, 0.731, 0.9026], ["O", 0.7659, 0.5592, 0.7845], ["P", 0.7451, 0.2904, 0.6512], ["P", 0.2616, 0.4206, 0.8707], ["O", 0.9217, 0.8405, 0.3982], ["O", 0.0175, 0.0616, 0.6007], ["O", 0.2422, 0.2498, 0.2906], ["O", 0.1734, 0.1162, 0.4659], ["O", 0.9889, 0.8481, 0.0069], ["P", 0.2416, 0.4222, 0.1042], ["O", 0.9519, 0.4276, 0.4418], ["P", 0.5426, 0.2823, 0.1468], ["Ga", 0.0341, 0.745, 0.7074], ["O", 0.5333, 0.3982, 0.4255], ["P", 0.0248, 0.763, 0.4415], ["O", 0.1661, 0.4566, 0.1922], ["P", 0.6836, 0.4652, 0.8236], ["O", 0.8866, 0.7035, 0.6978], ["O", 0.9524, 0.4184, 0.8836], ["O", 0.119, 0.0296, 0.9427], ["O", 0.3785, 0.4554, 0.8822], ["P", 0.3363, 0.8179, 0.7839], ["O", 0.0124, 0.2793, 0.2833], ["O", 0.8589, 0.2249, 0.9388], ["P", 0.2705, 0.1731, 0.5424], ["O", 0.9352, 0.0794, 0.0581], ["O", 0.7522, 0.6062, 0.0706], ["O", 0.337, 0.4534, 0.3593], ["O", 0.4459, 0.2773, 0.2151], ["O", 0.0399, 0.6902, 0.8586], ["O", 0.1191, 0.1227, 0.1662], ["O", 0.3153, 0.0959, 0.1471], ["P", 0.2448, 0.5882, 0.7012], ["O", 0.6645, 0.3792, 0.7153], ["O", 0.5638, 0.9726, 0.9704], ["P", 0.1662, 0.2016, 0.7633], ["O", 0.3196, 0.9365, 0.2804], ["O", 0.201, 0.4917, 0.7907], ["O", 0.4236, 0.8382, 0.8812], ["O", 0.5686, 0.1531, 0.0917], ["O", 0.1474, 0.3906, 0.4219], ["O", 0.6418, 0.6965, 0.2377], ["P", 0.3008, 0.9521, 0.1645], ["O", 0.6965, 0.7639, 0.7694]]}, "run_times": ["r²SCAN and HSE06 on the channel's crystal in our DFT code (8 atoms): 44 s on 16 vCPUs (Intel Xeon).", "melt, quench and vibrations of the glass with PET-MAD, 6 runs (109 atoms): 1,324 to 4,031 s each on 4 vCPUs (AMD EPYC, Intel Xeon).", "r²SCAN relaxation of the glass in our DFT code, 6 runs (109 atoms): 533 to 1,363 s each on 16 vCPUs (AMD EPYC, Intel Xeon).", "levels of the glass in our DFT code, once with HSE06 and twice with dielectric-dependent PBE0, 6 runs (109 atoms): 267 to 585 s each on 16 vCPUs (AMD EPYC, Intel Xeon).", "melt and quench of the insulator on the channel with PET-MAD, 10 runs (240 atoms): 1,392 to 3,915 s each on 16 vCPUs (AMD EPYC).", "r²SCAN relaxation of the stack in our DFT code, 10 runs (240 atoms): 289 to 1,195 s each on 16 vCPUs (AMD EPYC, Intel Xeon)."]}